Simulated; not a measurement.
{"formula": "SrAgSb", "space_group": "P6_3/mmc", "property": "Bader charges", "method": {"name": "r²SCAN+rVV10, with Bader's analysis of the density", "program": "our DFT code", "known_error": "In our tests on over 100 crystals, our DFT code's and VASP's mean charges of an element differed by 0.01 e in the median, and by about 0.3 e at most, in perchlorates, where our DFT code's match a calculation with all the electrons."}, "notes": ["A Bader charge is not an oxidation state: in a salt it's usually smaller, and in an alloy it also counts how the atoms share the space.", "Our own script averages the atoms' charges, and gives any maximum of the density on a bond between two like atoms of a non-metal or metalloid to those atoms.", "The values leave out spin–orbit coupling.", "The remaining notes are on the crystal's structure and ground state.", "With spin–orbit coupling a gap in r²SCAN+rVV10 is usually too narrow, so it needn't be nearer the real one than the gap without."], "caution": "The crystal's structure or ground state is in some doubt; see the notes after the results.", "structure": {"cell": {"a": 4.762, "c": 8.557}, "sites": [["Sr", "2a", 0, 0, 0], ["Ag", "2c", "1/3", "2/3", 0.25], ["Sb", "2d", "1/3", "2/3", 0.75]], "relaxed_in": "r²SCAN+rVV10", "starting_structure": "a calculated one from the Open Quantum Materials Database"}, "values": {"mean_charges_e": {"Sr": 1.44, "Ag": -0.38, "Sb": -1.05}, "mean_basin_volumes_Å3": {"Sr": 20.1, "Ag": 25.8, "Sb": 38.2}}, "ground_state": {"method": "r²SCAN+rVV10", "program": "our DFT code", "energy_above_hull_meV_per_atom": 0, "magnetic_order": "none"}, "notes_on_the_results": {"notes": ["The remaining notes are on the crystal's structure and ground state.", "The crystal's relaxation began in space group Pnma with 12 atoms in the primitive cell, and ended within 0.03 Å of the higher symmetry of space group P6_3/mmc.", "Learned potentials relaxed some other structures of this formula and put them higher, and DFT didn't calculate them, so one may still be lower.", "In r²SCAN+rVV10, a gap as narrow as this crystal's is often half the real one, or less."]}, "run_times": {"this_property": ["Our DFT code, r²SCAN+rVV10 single point with Bader charges (6 atoms, 320 k-points): 10 s on 4 vCPUs (AMD EPYC)."]}}